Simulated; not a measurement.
{"formula": "Sc2NiCuGa4", "space_group": "Amm2", "property": "surface energy and work function", "of": {"face": "(0 0 1)", "terminations": ["Sc, with 2 Ga at 0.52 Å and Ni at 1.20 Å beneath it as cut", "Sc, with 2 Ga at 0.55 Å and Cu at 1.23 Å beneath it as cut"]}, "method": {"name": "r²SCAN on a slab", "program": "dft", "known_error": "In our r²SCAN tests, work functions were 0.2 eV too low on average and up to 0.7 (37 faces of 16 crystals), and five elements' mean surface energies within 21% of measurement; compounds' are untested."}, "notes": ["The slab has no spin, so any moment that Ni would take up at the face is left out.", "The surface stress is rough: in our test on one face of a metal, it went from 0.8 to 1.9 N/m with the mesh and the thickness.", "The slab's two sides differ, so its energy and stress are their means, and any pair of numbers is in the order of the terminations.", "The slab is bare and stoichiometric. A learned potential (PET-OMat) chose its cut and starting positions, from which r²SCAN relaxed it, with its middle held. A reconstruction may have been missed, and no other thickness was tried."], "values": {"mean_surface_energy_J_per_m2": 1.37, "work_function_eV": [3.43, 3.59], "mean_tensile_surface_stress_averaged_over_directions_N_per_m": 0.6, "outer_atoms_move_out_from_slab_middle_A": [{"Sc": -0.12}, {"Sc": -0.2}]}, "structure": {"cell": {"a": 6.37, "b": 4.07, "c": 9.568}, "sites": [["Sc", "2a", 0, 0, 0], ["Sc", "2b", 0.5, 0, 0.156], ["Ni", "2a", 0, 0, 0.2816], ["Cu", "2b", 0.5, 0, 0.8714], ["Ga", "4c", 0.1973, 0, 0.7103], ["Ga", "4c", 0.2972, 0, 0.4425]], "relaxed_in": "r²SCAN", "starting_structure": "a calculated one from the Open Quantum Materials Database", "slab": {"atoms": 24, "thickness_A": 14.4, "surface_cell": {"a": 4.07, "b": 6.37, "gamma": 90.0}}}, "ground_state": {"method": "r²SCAN", "program": "dft", "energy_above_hull_meV_per_atom": 0, "magnetic_order": "none"}, "notes_on_the_results": {"notes": ["The cut breaks 30.9 Sc–Ga (3.13 to 3.16 Å), 7.7 Ga–Ga (2.64 Å), 7.7 Sc–Sc (3.52 Å), 3.9 Sc–Cu (2.72 Å) and 3.9 Sc–Ni (2.69 Å) bonds per nm², for the two new faces together.", "Another cut of this face gives 1.39 J/m², as the mean of its two sides."]}, "run_times": {"this_property": ["The learned potential PET-OMat, first guess at the structure, which DFT may not use (8 atoms): 7 s on 4 vCPUs (AMD EPYC).", "The learned potential PET-OMat, screening and relaxations of candidate slabs, 3 runs (at most 112 atoms): from 39 s (1 face) to 3.4 min (13 faces) on 16 vCPUs (AMD EPYC), summing to 4.7 min.", "r²SCAN relaxation in a fixed cell, 6 runs (cell with vacuum): from 19 s (24 atoms, 54 k-points, 5 steps) to 2.6 min (48 atoms, 27 k-points, 5 steps) on 16 vCPUs, summing to 6.8 min.", "r²SCAN single point, 11 runs: from 21 s (8 atoms, 2,156 k-points) to 3.4 min (48 atoms, 56 k-points, cell with vacuum) on 16 vCPUs (Intel Xeon), summing to 18 min.", "Together these used 7.8 vCPU-hours.", "These runs were for 6 cuts of its faces together."]}}